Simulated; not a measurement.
{"formula": "ScZr5N4", "space_group": "C2/m", "property": "electric field gradients and quadrupole couplings", "method": {"name": "r²SCAN", "program": "dft", "known_error": "In our tests on 74 crystals, 83 quadrupole couplings of various elements lay typically 10% from the measured ones, and within 25% four times in five, though small ones can be far off."}, "notes": ["The gradients are for atoms at rest. Vzz is the tensor's principal value of largest size. A coupling is the size of eQVzz/h, for the isotope's tabulated quadrupole moment Q (Stone, IAEA, INDC(NDS)-0833, 2021). A site's number counts its element's sites in the structure's order."], "structure": {"cell": {"a": 13.84, "b": 3.278, "c": 6.591, "beta": 104.25}, "sites": [["Sc", "2a", 0, 0, 0], ["Zr", "2c", 0, 0, 0.5], ["Zr", "4i", 0.3316, 0, 0.6827], ["Zr", "4i", 0.3374, 0, 0.1528], ["N", "4i", 0.166, 0, 0.0833], ["N", "4i", 0.4963, 0, 0.7494]], "relaxed_in": "r²SCAN", "starting_structure": "a calculated one from the Alexandria database"}, "values": {"sites": {"Sc": {"Vzz_1e21_V_per_m2": -2.57, "asymmetry": 0.08, "Vzz_axis": "towards a neighbouring N", "isotope": "45Sc", "quadrupole_coupling_size_MHz": 13.7, "highest_NQR_line_MHz": 2.92}, "Zr1": {"Vzz_1e21_V_per_m2": 5.26, "asymmetry": 0.14, "isotope": "91Zr", "quadrupole_coupling_size_MHz": 22.4, "highest_NQR_line_MHz": 6.69}, "Zr2": {"Vzz_1e21_V_per_m2": 3.93, "asymmetry": 0.01, "isotope": "91Zr", "quadrupole_coupling_size_MHz": 16.7, "highest_NQR_line_MHz": 5.02}, "Zr3": {"Vzz_1e21_V_per_m2": -1.77, "asymmetry": 0.71, "isotope": "91Zr", "quadrupole_coupling_size_MHz": 7.54, "highest_NQR_line_MHz": 2.09}, "N1": {"Vzz_1e21_V_per_m2": 0.2, "asymmetry": 0.11, "isotope": "14N", "quadrupole_coupling_size_MHz": 0.098, "highest_NQR_line_MHz": 0.076}, "N2": {"Vzz_1e21_V_per_m2": -1.39, "asymmetry": 0.37, "isotope": "14N", "quadrupole_coupling_size_MHz": 0.687, "highest_NQR_line_MHz": 0.579}}}, "ground_state": {"method": "r²SCAN", "program": "dft", "energy_above_hull_meV_per_atom": 66, "magnetic_order": "none"}, "notes_on_the_results": {"notes": ["At Zr1, Zr2, Zr3, N1 and N2, a coarser mesh of k-points may change the gradient by up to a quarter, or by 0.04 × 10²¹ V/m² where it is small."]}, "run_times": {"this_property": ["r²SCAN single point with electric field gradients, 2 runs (10 atoms): 16 s (1,280 k-points) and 36 s (3,000 k-points) on 16 vCPUs (AMD EPYC)."]}}